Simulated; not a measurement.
{"formula": "AgAu3Ga", "space_group": "P2_1/m", "property": "electric field gradients and quadrupole couplings", "method": {"name": "r²SCAN", "program": "dft", "known_error": "These runs use's own PAW data, which differ from the ground state's."}, "notes": ["The gradients are for atoms at rest. Vzz is the tensor's principal value of largest size. A coupling is the size of eQVzz/h, for the isotope's tabulated quadrupole moment Q (Stone, IAEA, INDC(NDS)-0833, 2021). A site's number counts its element's sites in the structure's order.", "Spin–orbit coupling is left out, which can move the gradients at and beside Au. In our tests it moved some heavy elements' by next to nothing, and Bi's in Bi₂Se₃ by over half."], "caution": "Some of these results are doubtful; see the notes after them.", "values": {"sites": {"Ag": {"Vzz_1e21_V_per_m2": -2.39, "asymmetry": 0.18}, "Au1": {"Vzz_1e21_V_per_m2": 8.46, "asymmetry": 0.04, "Vzz_axis": "towards a neighbouring Au", "isotope": "197Au", "quadrupole_coupling_size_MHz": 112, "highest_NQR_line_MHz": 56.0}, "Au2": {"Vzz_1e21_V_per_m2": 6.16, "asymmetry": 0.2, "Vzz_axis": "at 35° to its shortest bond (to Ga)", "isotope": "197Au", "quadrupole_coupling_size_MHz": 81.5, "highest_NQR_line_MHz": 41.0}, "Au3": {"Vzz_1e21_V_per_m2": 13.2, "asymmetry": 0.43, "Vzz_axis": "along a", "isotope": "197Au", "quadrupole_coupling_size_MHz": 175, "highest_NQR_line_MHz": 90.2}, "Ga": {"Vzz_1e21_V_per_m2": -3.47, "asymmetry": 0.87, "isotope": "69Ga", "quadrupole_coupling_size_MHz": 14.3, "highest_NQR_line_MHz": 8.02}}}, "structure": {"cell": {"a": 6.982, "b": 2.979, "c": 8.758, "beta": 106.55}, "sites": [["Ag", "2e", 0.0537, 0.25, 0.151], ["Au", "2e", 0.2172, 0.25, 0.724], ["Au", "2e", 0.6549, 0.25, -0.0409], ["Au", "2e", 0.7787, 0.25, 0.5572], ["Ga", "2e", 0.4599, 0.25, 0.308]], "relaxed_in": "r²SCAN", "starting_structure": "a calculated one from the Alexandria database"}, "ground_state": {"method": "r²SCAN", "program": "dft", "energy_above_hull_meV_per_atom": 67, "magnetic_order": "none"}, "notes_on_the_results": {"notes": ["By Löwdin's projections in the DFT code, Au1's d orbitals hold 9.74 electrons, and dxy + dx²−y² − (dxz + dyz)/2 − dz² is 0.00, with z along the axis of Vzz; Au2's d orbitals hold 9.72 electrons, and dxy + dx²−y² − (dxz + dyz)/2 − dz² is +0.04, with z along the axis of Vzz; Au3's d orbitals hold 9.69 electrons, and dxy + dx²−y² − (dxz + dyz)/2 − dz² is +0.02, with z along the axis of Vzz. These counts move charge from anions to cations, so they compare only between sites with like neighbours, and to about 0.03 electron. A positive imbalance makes Vzz more positive, but uneven p orbitals, which aren't counted, often outweigh it.", "The gradient at Au1, Au2 and Au3 is less sure than the known error says. Those of linear gold(I) were 11 to 38% too small, and those of square-planar gold(III) up to 1.9 mm/s off, most of all where the measured one is near zero.", "At Ag and Ga, a coarser mesh of k-points may change the gradient by up to a quarter, or by 0.04 × 10²¹ V/m² where it is small.", "Where the asymmetry is near 1, Vzz's sign and axis say little.", "The remaining notes are on the crystal's structure and ground state.", "The crystal's relaxation moved far from the starting structure.", "Started from a learned potential's guess instead, DFT relaxes the crystal into another form, with space group P2_1/m and 18.08 Å³ per atom, which is 22 meV per atom lower, and which the energy above the hull doesn't count."]}, "run_times": {"this_property": ["r²SCAN single point with electric field gradients (10 atoms, 2,268 k-points): 1.8 min on 16 vCPUs (Intel Xeon).", "r²SCAN single point with electric field gradients on a coarser k-mesh as a check (10 atoms, 1,120 k-points): 68 s on 16 vCPUs (Intel Xeon).", "r²SCAN single point (10 atoms, 504 k-points): 17 s on 16 vCPUs (AMD EPYC).", "Together these used 51 vCPU-minutes."]}}